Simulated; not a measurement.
{"formula": "Ti3Ni2IrAl3", "space_group": "P-62m", "property": "magnetic ordering temperature, exchange couplings and magnons", "method": {"name": "r²SCAN linear response, with a classical Monte Carlo", "program": "The DFT code and UppASD 6.0.2"}, "notes": ["The spins are turned slightly, with all the electrons free to relax, and the energy is mapped on E = −Σ J e·e over pairs of unit vectors, so a positive J favours parallel spins.", "The Curie–Weiss temperature is much rougher than an ordering temperature, and can have the wrong sign where couplings compete.", "A coupling's neighbours are the number of such pairs that an atom of its first site has, on average.", "The values leave out spin–orbit coupling."], "caution": "Some of these results are doubtful; see the notes after them.", "structure": {"cell": {"a": 7.113, "c": 2.943}, "sites": [["Ti", "3f", 0.382, 0, 0], ["Ni", "2d", "1/3", "2/3", 0.5], ["Ir", "1a", 0, 0, 0], ["Al", "3g", 0.7075, 0, 0.5]], "relaxed_in": "r²SCAN", "starting_structure": "a calculated one from the Open Quantum Materials Database"}, "values": {"curie_temperature_K": 65, "mean_field_temperature_K": 106, "curie_weiss_temperature_K": 104, "model_keeps_the_order": true, "magnon_bandwidth_meV": 271, "spin_wave_stiffness_meV_Å2": 186, "exchange_stiffness_pJ_per_m": 1.0, "mean_spins_with_what_they_induce_μB": {"Ti": 0.37, "Ni": 0.31}, "chief_couplings": [{"pair": "Ti–Ni", "distance_Å": 2.66, "neighbours": 4, "J_meV": 2.9}, {"pair": "Ti–Ni", "distance_Å": 4.94, "neighbours": 4, "J_meV": 0.25}, {"pair": "Ti–Ti", "distance_Å": 2.94, "neighbours": 2, "J_meV": 7.38}, {"pair": "Ti–Ti", "distance_Å": 3.84, "neighbours": 4, "J_meV": 0.08}, {"pair": "Ni–Ni", "distance_Å": 2.94, "neighbours": 2, "J_meV": 5.53}, {"pair": "Ni–Ni", "distance_Å": 4.11, "neighbours": 3, "J_meV": 0.81}, {"pair": "Ni–Ni", "distance_Å": 5.89, "neighbours": 2, "J_meV": -2.8}, {"pair": "Ni–Ni", "distance_Å": 8.83, "neighbours": 2, "J_meV": -2.03}]}, "ground_state": {"method": "r²SCAN", "program": "dft", "energy_above_hull_meV_per_atom": 97, "magnetic_order": "ferromagnetic"}, "notes_on_the_results": {"notes": ["In this calculation it is a metal.", "All of one atom's couplings add up to: Ti +26.8, Ni +28.2 meV. The model fades them out between 12 and 24 Å, and each sum is of the faded ones, though the chief couplings are given whole.", "In the model this order is stable against every small turn, so no spiral, canting or other order lies lower.", "Moments this small change their size as they turn, which the model leaves out, so the temperatures may be wrong by a factor of two or more.", "The magnons are from linear spin-wave theory without anisotropy. Their stiffness is the geometric mean of three principal values that run from 98 to 260 meV Å². The higher magnons would be broadened by the electrons' spin flips. The model holds these small moments at a fixed size, so its magnons may be far off.", "The response is on a k-mesh of 833 points, with a smearing of 0.1 eV.", "A metal's distant couplings converge slowly. In our test on 142 metals of up to 16 atoms, by the force theorem, a k-mesh 1.5 times as fine, with the couplings faded out by 36 Å, changed the mean-field temperature by a median 1%. It changed those stiffnesses and magnon speeds that we would give as values by a median 3%, and one in ten by over 14%, and it reversed the order's stability against small turns in 9 of the metals.", "The remaining notes are on the crystal's structure and ground state.", "DFT often gives a metal weak moments that the real one lacks, so this one's may not be real."]}, "run_times": {"this_property": ["r²SCAN single point (9 atoms, 144 k-points, spin-polarised, light settings): 16 s on 4 vCPUs (Intel Xeon).", "r²SCAN single point with exchange couplings (9 atoms, 833 k-points, spin-polarised): 11 min on 8 vCPUs (Intel Xeon).", "UppASD, classical Heisenberg Monte Carlo temperature scan with the model's ground state and spin waves (5 spins and 5,656 couplings per cell, supercells of some thousands of spins): 5.0 min on 4 vCPUs (AMD EPYC).", "Together these used 1.9 vCPU-hours."]}}